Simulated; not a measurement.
{"formula": "LiTlNpSe3", "space_group": "Cmcm", "property": "relaxed structure and formation energy", "method": {"name": "r²SCAN+rVV10", "program": "dft", "known_error": "On compounds of Pa to Cm in our tests, with or without rVV10, it missed over 50 measured formation enthalpies by 0.07 to 0.08 eV per atom and 147 volumes by 2.2% on average."}, "notes": ["A learned potential took the relaxation's first steps, and DFT finished it. No distortion of lower symmetry was looked for, except any that an order of spins or orbitals brings, so the crystal may be unstable against one.", "The hull is built from a list of measured and predicted phases of these elements, in the same method. Most of those were relaxed by a learned potential and then loosely by DFT, which in a few left the potential's cell as it was.", "In our tests the cohesive energies of Th to Cm missed by up to 1 eV per atom.", "Without spin–orbit coupling, which lowers free atoms of Tl, Pb, Bi and Po, the cohesive energy is too high.", "A label such as Se1 counts that element's sites, in the structure's order.", "The formation energy is relative to bcc Li, hcp Tl, α-Np and trigonal Se.", "Our list of phases has no other structure of this formula, so none was compared.", "A partly filled 5f shell has several states in r²SCAN, and a calculation can end in one that is up to 0.1 eV per atom above the lowest, with another gap and another ranking of the magnetic orders.", "The moments on neptunium are the spins alone, without the orbital moment, which opposes the spin and is usually as large or larger. The real moments on neptunium, and their order, may be quite different, or they may vanish.", "Neptunium has no stable isotope, so this crystal is radioactive.", "r²SCAN+rVV10 can choose the wrong magnetic order, or give one to a crystal that really has none."], "caution": "Some of these results are doubtful; see the notes after them.", "values": {"formation_energy_eV_per_atom": -1.285, "energy_above_hull_meV_per_atom": 16, "cohesive_energy_eV_per_atom": 4.12, "band_gap_eV": 0.74, "gap_is_direct": true, "least_direct_gap_eV": 0.74, "density_g_per_cm3": 7.19, "volume_Å3_per_atom": 26.39, "magnetic_order": "ferromagnetic", "kind_of_order_is_decided_in_this_method": false, "net_moment_μB_per_formula_unit": 3.0, "dimensions_of_bonding": 3, "is_polar": false, "nearest_neighbours_Å": {"Li–Se": 2.5, "Np–Se": 2.83, "Tl–Se": 3.24}, "neighbours": {"Li": "4 Se (2 at 2.50 and 2 at 2.54 Å) [LiSe₄ tetrahedron, angles 105 to 124°]", "Tl": "8 Se (2 at 3.24, 4 at 3.55 and 2 at 3.57 Å)", "Np": "6 Se (4 at 2.83 and 2 at 2.85 Å) [NpSe₆ octahedron, angles 84 to 96°]", "Se1": "2 Li at 2.54 Å (112° apart), 2 Np at 2.85 Å and 2 Tl at 3.24 Å", "Se2": "1 Li at 2.50 Å, 2 Np at 2.83 Å and 3 Tl (2 at 3.55 and 1 at 3.57 Å)"}, "shortest_distances_of_other_pairs_Å": {"Li–Np": 3.51, "Li–Tl": 3.66}, "lowest_mixture_of_other_formulas": [{"formula": "Tl4NpSe4", "space_group": "C2/m", "share_of_atoms": 0.375, "formation_energy_eV_per_atom": -0.881, "structure_is_from": "Alexandria"}, {"formula": "NpSe2", "space_group": "Pbcm", "share_of_atoms": 0.375, "formation_energy_eV_per_atom": -1.643, "structure_is_by_analogy": true}, {"formula": "Li2Se", "space_group": "Fm-3m", "share_of_atoms": 0.25, "formation_energy_eV_per_atom": -1.42, "structure_is_from": "the Materials Project"}], "energy_above_that_mixture_meV_per_atom": 16}, "structure": {"cell": {"a": 4.198, "b": 13.794, "c": 10.937}, "sites": [["Li", "4c", 0, 0.4539, 0.25], ["Tl", "4c", 0, 0.7366, 0.25], ["Np", "4a", 0, 0, 0], ["Se", "4c", 0, 0.0575, 0.25], ["Se", "8f", 0, 0.3682, 0.0481]], "relaxed_in": "r²SCAN+rVV10", "before_relaxation": {"source": "a calculated one from the Open Quantum Materials Database", "space_group": "Cmcm", "cell": {"a": 4.225, "b": 14.159, "c": 10.908}, "sites": [["Li", "4c", 0, 0.461, 0.25], ["Tl", "4c", 0, 0.7402, 0.25], ["Np", "4a", 0, 0, 0], ["Se", "4c", 0, 0.0602, 0.25], ["Se", "8f", 0, 0.3729, 0.0502]]}}, "notes_on_the_results": {"notes": ["Through its 4 Se, Li shares edges with 3 Tl and 4 Np, and corners with 2 Li (Li–Se–Li 112°) and 4 Tl. Through its 8 Se, Tl shares faces with 2 Tl, edges with 3 Li, 4 Tl and 6 Np, and corners with 4 Li and 4 Np. Through its 6 Se, Np shares edges with 4 Li, 6 Tl and 2 Np, and corners with 4 Tl and 2 Np (Np–Se–Np 148°).", "The magnetic order is undecided, since the states that were compared may fill their orbitals differently.", "The band gap is direct, at a point near k = (0.43, 1, 0). Both edges of the gap belong to the majority spin. The conduction bands are as low at the zone-boundary point k = (0.5, 0.5, 0), to within 0.01 eV. r²SCAN puts the filled 5f levels of neptunium too high and the empty ones too low, so the real gap may be much wider than r²SCAN's. The calculation leaves out spin–orbit coupling, which may narrow or close its gap. In our tests on 202 insulators with thallium, it took 0.15 eV off the gap in the median, and up to 1.0. Here k is in the reciprocal axes of the conventional cell.", "Its bands and formation energy have no values with spin–orbit coupling, since the further runs for that didn't find the crystal's gap again, even without the coupling. In r²SCAN+rVV10 their gaps are 0.64 eV with it and none without it, on their own k-mesh."]}, "run_times": {"relaxation_and_ground_state": ["The learned potential PET-OMat, first guess at the structure, which DFT may not use (12 atoms): 9 s on 4 vCPUs (Intel Xeon).", "r²SCAN+rVV10 single point, 3 runs (12 atoms, 48 k-points, spin-polarised): from 85 s (light settings) to 7.9 min on 4 vCPUs (Intel Xeon), summing to 11 min.", "r²SCAN+rVV10 single point, 10 runs (spin-polarised): from 12 s (24 atoms, 24 k-points, light settings) to 7.3 min (12 atoms, 192 k-points) on 16 vCPUs, summing to 33 min.", "r²SCAN+rVV10 relaxation, 7 runs (spin-polarised): from 2.7 min (12 atoms, 144 k-points, 2 steps) to 15 min (24 atoms, 40 k-points, 9 steps) on 16 vCPUs, summing to 51 min.", "r²SCAN+rVV10 relaxation (12 atoms, 144 k-points, spin-polarised, 2 steps): 4.6 min on 32 vCPUs (Intel Xeon).", "r²SCAN+rVV10 single point with band energies, 3 runs (12 atoms, spin-polarised): from 48 s (48 k-points, bands at 17 k-points) to 5.5 min (144 k-points, bands at 23 k-points) on 16 vCPUs, summing to 8.2 min.", "r²SCAN+rVV10+SOC single point with band energies, 2 runs (12 atoms, 48 k-points): 5.7 min (bands at 17 k-points) and 18 min (with a search for the band edges over many further k-points) on 16 vCPUs.", "Together these used 34 vCPU-hours."]}}